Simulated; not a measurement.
{"formula": "RbKNp2Cl8", "space_group": "P-1", "property": "effective masses", "method": {"name": "r²SCAN+rVV10 without spin–orbit coupling or phonons, as the bare bands' conductivity masses, averaged over each edge's carriers at 300 K", "program": "The DFT code and BoltzTraP2 26.3.1"}, "notes": ["A carrier's mass is the harmonic mean over directions.", "The distance to the next band is the least at one k-point, among the states within 0.1 eV of the edge.", "The moments are held in their order, which a real crystal may have lost at 300 K. Another order, even of nearly the same energy, can halve or double a heavy mass.", "Values are capped at 50 mₑ. A heavier mass is only rough, and the interpolation's noise can make it far too light.", "In reality an actinide's 5f bands are much changed by spin–orbit coupling and by correlation, which are left out, so the figures for any edge that is made of them are only a rough guide.", "The remaining notes are on the crystal's structure and ground state.", "A partly filled 5f shell has several states in r²SCAN, and a calculation can end in one that is up to 0.1 eV per atom above the lowest, with another gap and another ranking of the magnetic orders.", "The ground state's moments on neptunium are the spins alone, without the orbital moments that spin–orbit coupling brings. The real moments on neptunium, and their order, may be quite different, or they may vanish.", "r²SCAN puts the filled 5f levels of neptunium too high and the empty ones too low, so the real gap may be much wider than r²SCAN's, as it was by 1.5 to 2 eV in our tests of three dioxides.", "With spin–orbit coupling a gap in r²SCAN+rVV10 is usually too narrow, so it needn't be nearer the real one than the gap without.", "r²SCAN+rVV10 can choose the wrong magnetic order, or give one to a crystal that really has none."], "caution": "Some of these results are doubtful; see the notes after them.", "structure": {"cell": {"a": 5.258, "b": 8.378, "c": 9.094, "alpha": 74.92, "beta": 113.78, "gamma": 97.28}, "sites": [["Rb", "1a", 0, 0, 0], ["K", "1b", 0, 0, 0.5], ["Np", "2i", 0.5799, 0.5039, 0.2581], ["Cl", "2i", 0.4152, 0.1844, 0.3323], ["Cl", "2i", 0.3615, 0.1619, 0.7786], ["Cl", "2i", 0.1737, 0.5557, 0.3807], ["Cl", "2i", 0.2294, 0.626, 0.9325]], "relaxed_in": "r²SCAN+rVV10", "starting_structure": "a calculated one from the Alexandria database"}, "values": {"electron_mass_mₑ": "over 50", "electron_masses_by_direction_mₑ": {"along a": "over 50", "at 9° from b": "over 50", "at 4° from the normal to the ab plane": "over 50"}, "electron_density_of_states_mass_mₑ": 25, "effective_density_of_conduction_states_at_300_K_per_cm3": 3.1e+21, "distance_to_the_next_conduction_band_of_its_spin_eV": 0.02, "hole_mass_mₑ": "over 50", "hole_masses_by_direction_mₑ": {"along a": 29, "at 6° from b": "over 50", "normal to the ab plane": "over 50"}, "hole_density_of_states_mass_mₑ": 15, "effective_density_of_valence_states_at_300_K_per_cm3": 1.4e+21, "distance_to_the_next_valence_band_of_its_spin_eV": 0.01}, "ground_state": {"method": "r²SCAN+rVV10", "program": "dft", "energy_above_hull_meV_per_atom": 75, "magnetic_order": "antiferromagnetic", "kind_of_order_is_decided_in_this_method": false}, "notes_on_the_results": {"notes": ["Electrons: 150 mₑ along a, 2800 at 9° from b and 12000 at 4° from the normal to the ab plane, with a harmonic mean of 420. Their density-of-states mass, with all bands and valleys, is 24.8 mₑ. At the edge's own wavevector, the next band of its spin lies 0.04 eV higher. Among the states within 0.1 eV of the edge, that vertical distance falls to about 0.02 eV.", "Holes: 28.7 mₑ along a, 250 at 6° from b and 60000 normal to the ab plane, with a harmonic mean of 77. Their density-of-states mass, with all bands and valleys, is 14.6 mₑ. At the edge's own wavevector, the next band of its spin lies 0.10 eV lower. Among the states within 0.1 eV of the edge, that vertical distance falls to about 0.01 eV.", "The gap of these bands, 1.87 eV, is well under HSE06's, 3.76, so their edges may be other states than the real ones, or have other shapes.", "The magnetic cell is twice as large as the crystal's primitive cell. That folds the bands, so the next band can be the same one, brought from another wavevector.", "The remaining notes are on the crystal's structure and ground state.", "The crystal's relaxation moved far from the starting structure.", "The magnetic order is undecided, since the lowest states are too close to rank with confidence.", "The gap depends on the order: in r²SCAN+rVV10 and on the same k-points, another state, with a net moment of 8.0 μB per formula unit, has a gap that is 0.07 eV narrower."], "on_the_method": {"known_error": "We have no test on magnets or on bands as narrow as its electrons' and holes', whose masses depend strongly on the functional, and whose real carriers often hop as small polarons."}}, "run_times": {"this_property": ["r²SCAN+rVV10 single point with band energies, 5 runs (24 atoms, 56 k-points, spin-polarised): from 3.8 min (bands at 2 k-points) to 10 min (bands at 320 k-points) on 16 vCPUs (Intel Xeon), summing to 32 min.", "BoltzTraP2, band interpolation and Boltzmann transport (24 atoms, 28 bands, 50 irreducible k-points): 4 s on 4 vCPUs (AMD EPYC).", "Together these used 8.5 vCPU-hours."]}}